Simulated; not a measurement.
{"material": "amorphous Ge₂₆Sb₁₃As₅Se₅₆", "nominal_atomic_percent": {"As": 5.0, "Ge": 26.0, "Sb": 13.0, "Se": 56.0}, "how_its_cells_were_made": "A learned potential (a NEP) cooled 6 melts of about 100 atoms (starting temperature 1200 K) at 0.7 K/ps, under 0.3 GPa, and another, PET-MAD, annealed them. VASP, in r²SCAN+rVV10 without spin, then relaxed each glass's atoms and volume at 0 K. The melts were cooled under a load, which was chosen to bring six trial glasses near their measured densities. So fast a quench leaves more disorder than a real glass has, and the composition may really crystallise or unmix.", "cell": "Number 3 of 6. One cell's values scatter about the glass's.", "atoms_in_the_cell": {"As": 5, "Ge": 26, "Sb": 13, "Se": 56}, "structure": {"method": "A learned potential's quench, last relaxed in r²SCAN+rVV10 by our DFT code.", "cubic_cell_side_angstrom": 14.246, "positions_angstrom": {"As": [[11.13, 6.21, 11.53], [1.06, 7.95, 4.36], [11.77, 13.01, 0.81], [0.9, 0.79, 1.18], [14.18, 13.03, 0.25]], "Ge": [[9.95, 4.62, 2.74], [6.85, 5.58, 5.04], [5.07, 12.85, 12.4], [2.73, 1.24, 13.02], [6.82, 3.83, 1.11], [13.67, 0.91, 3.2], [5.84, 10.75, 6.59], [13.46, 3.39, 3.25], [0.64, 7.11, 11.26], [6.68, 13.12, 3.97], [5.08, 7.17, 2.3], [7.8, 3.32, 12.98], [14.15, 2.6, 14.07], [13.43, 2.27, 6.23], [2.65, 12.81, 9.78], [7.14, 7.59, 7.39], [3.28, 13.48, 7.26], [2.74, 8.28, 14.05], [7.87, 6.77, 13.25], [7.37, 1.12, 10.82], [9.41, 7.52, 10.32], [4.66, 13.93, 5.14], [4.93, 0.75, 1.67], [13.53, 13.95, 12.33], [13.8, 9.87, 1.65], [12.25, 7.9, 13.03]], "Sb": [[7.05, 9.92, 11.83], [3.39, 5.66, 8.9], [12.88, 11.54, 5.11], [9.32, 10.74, 8.01], [3.16, 2.08, 7.02], [4.27, 11.02, 2.01], [10.0, 3.05, 7.7], [0.7, 5.54, 5.65], [11.16, 7.85, 4.31], [11.79, 13.69, 8.83], [2.03, 9.49, 7.69], [13.08, 3.35, 9.91], [7.45, 0.39, 7.4]], "Se": [[8.48, 8.95, 13.84], [9.72, 7.13, 2.38], [11.12, 1.25, 6.2], [5.64, 1.84, 5.82], [5.6, 12.88, 8.21], [13.17, 8.66, 10.79], [1.65, 3.46, 12.71], [2.73, 6.65, 1.5], [0.97, 9.86, 13.98], [8.68, 4.16, 4.89], [11.99, 4.69, 7.94], [7.17, 0.48, 2.24], [3.93, 13.13, 0.31], [1.47, 4.06, 3.68], [5.15, 4.98, 3.52], [3.8, 3.11, 9.27], [8.65, 1.13, 12.93], [14.05, 6.13, 13.19], [14.05, 9.02, 6.19], [0.51, 11.33, 3.19], [5.87, 9.17, 8.58], [0.1, 1.6, 8.41], [8.53, 13.2, 5.45], [11.89, 4.72, 4.4], [1.28, 0.24, 11.14], [4.81, 0.76, 11.44], [0.78, 5.88, 9.21], [9.48, 7.39, 7.94], [12.17, 12.47, 11.19], [9.19, 13.12, 9.17], [11.74, 10.6, 0.65], [10.74, 10.38, 4.09], [7.29, 7.97, 5.05], [10.79, 1.86, 9.97], [6.33, 5.35, 7.41], [3.19, 5.91, 6.33], [7.2, 6.88, 10.96], [3.47, 10.55, 5.81], [3.29, 0.31, 3.32], [4.59, 2.78, 0.57], [0.38, 0.23, 5.25], [4.85, 9.44, 0.03], [12.9, 4.15, 1.08], [13.48, 7.67, 2.73], [11.83, 10.9, 7.92], [11.71, 13.73, 3.14], [2.93, 7.7, 11.72], [9.68, 5.2, 13.33], [5.89, 5.95, 0.04], [6.71, 11.01, 2.84], [0.81, 11.35, 9.01], [9.49, 9.97, 10.62], [7.23, 3.55, 10.7], [7.31, 12.3, 12.84], [12.37, 1.74, 12.78], [3.74, 11.22, 11.37]]}}, "density": {"method": "The volume that VASP's r²SCAN+rVV10 gave after the learned potential's quench.", "known_error": "It was about 4% under the measured density in 32 chalcogenide glasses and films.", "g_per_cm3": 4.75}, "thermal_conductivity": {"method": "Calculated by the harmonic theory of Allen and Feldman, in r²SCAN+rVV10 without spin, by our plane-wave PAW DFT code. That relaxed the cell's atoms again at its volume, to 0.003 eV/Å, and found its force constants by perturbation theory, at 300 eV and Γ. They were interpolated to 4×4×4 wavevectors, with the long-ranged forces of the Born charges. A mode's diffusivity sums its couplings to the others by the heat flux, and we gave that sum's delta function a Gaussian's standard deviation of 0.38 meV, which is four spacings of the lower half of the modes. The modes have Bose–Einstein statistics, and the structure is frozen at every temperature. Anharmonicity, the long free paths of sound waves, any electrons' heat and a film's interfaces are left out.", "known_error": "It usually reads low, and it failed its check on changes. For about 35 chalcogenide glasses and films at room temperature, it gave a median of about 0.75 of the measured value, and 0.6 to 1.15 for eight in ten. Most bulk selenides read about 0.7, as did Ge₂Sb₂Te₅, the best-measured film, while one laboratory's films and two Te-rich glasses mostly read high. It followed the changes among bulk Ge–Ga–Se glasses, but among like tellurides it did worse than assuming none. Other temperatures are unchecked, and many such glasses soften or crystallise below 600 K.", "at_300_k_w_per_m_k": 0.164, "along_x_y_and_z_at_300_k_w_per_m_k": [0.133, 0.165, 0.194], "by_temperature_w_per_m_k": {"100 K": 0.147, "150 K": 0.157, "200 K": 0.161, "250 K": 0.163, "300 K": 0.164, "400 K": 0.166, "500 K": 0.166, "600 K": 0.167}}, "dielectric_response": {"method": "Perturbation theory in r²SCAN+rVV10 by our DFT code, on one shifted k-point, with the ions' part from the harmonic modes at Γ. One soft mode can dominate that part in a cell.", "known_error": "These weren't checked against measurements, and defect levels in a quenched cell's gap can inflate them. In 99 chalcogenide cells the electronic constant was a median 6% above that of a method in VASP, and the static one 9%. In this cell, the program warned that the k-points may be too few for this response.", "electronic_dielectric_constant": 9.58, "static_dielectric_constant": 18.5, "mean_born_charges_e": {"As": 0.37, "Ge": 2.18, "Sb": 2.93, "Se": -1.72}}, "run_times": ["r²SCAN+rVV10 relaxation, perturbation theory with a field and Allen–Feldman sums in our DFT code (100 atoms): 1,061 s on 16 vCPUs (AMD EPYC)."]}